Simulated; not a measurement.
{"material": "monolayer SnO on PdTe₂", "family": "contacts to monolayer semiconductors", "design": {"channel": "SnO", "contact": "PdTe2", "face": null}, "system": "monolayer SnO on PdTe₂", "channel": "SnO", "contact": "PdTe₂", "contact_structure": "1T", "contact_face": "(0001)", "method": "One unstrained sheet on a slab of the contact, relaxed in r²SCAN+rVV10 by our DFT code, with 0.1 eV of Gaussian smearing, from a structure that the learned potential PET-MAD had chosen and relaxed. The free sheet's HSE06 band edges, with spin–orbit shifts from r²SCAN in VASP, are placed by the electrostatic potential at the sheet's innermost atoms. The values are the cells' weighted mean.", "check_against_measurements": {"summary": "Against published spectra of 18 monolayers on clean conductors (such as those of Bruix et al.), hole barriers were 0.20 eV off (root mean square, and 0.64 at worst), and the change from one channel to another 0.13 eV off, while three monolayer transistors' electron barriers (Xing et al. and Liu et al.) were 0.16 to 0.63 eV under the calculated ones. The change from one contact to another is much less sure: in those spectra it was 0.23 eV off, no better than predicting no change (0.20), and in devices, mostly of thicker flakes that were calculated as one sheet, it was 0.34 eV off against 0.42, a gain that rests on one laboratory's series, with only 5 of 14 large calculated changes measured at half their size or more. One more measured contact gave no result, as its relaxation didn't settle. A later comparison, with one spectrum each of MoSSe, WSSe, PtTe₂, phosphorene, arsenene and PbI₂ (such as that of Sakano et al.), was worse: their hole barriers were 0.38 eV off (0.73 for phosphorene), and a change of channel 0.41 eV, against 0.73 for predicting none. Beyond those, only the dichalcogenides of Mo and W, PtSe₂, InSe and GaSe were compared. The other properties, the metallic compounds and most of the other contacts weren't.", "properties": {"electron barrier": {"bar": "missed, with an error of 0.23 eV in a change of contact in spectra, against 0.20 for predicting no change, though it met the bar in devices and, over all the spectra, for a change of channel", "least_change_taken_as_resolved": "0.45 eV"}, "hole barrier": {"bar": "missed, with an error of 0.23 eV in a change of contact in spectra, against 0.20 for predicting no change, though it met the bar in devices and, over all the spectra, for a change of channel", "least_change_taken_as_resolved": "0.45 eV"}}, "failed": {"a barrier's change between two contacts, against spectra": "an error in a change of 0.23 eV, against a bar of 0.40 and 0.20 for predicting no change, though it beat that against devices"}}, "limits": "This is an ideal, clean and static contact to an undoped sheet, unlike a metal that is evaporated straight onto one. The free sheet's edges are moved rigidly, which leaves out the contact's screening of the gap and the mixing of their states. Barriers read from transistors can be far lower. Only pure Fe, Co and Ni have spin, and no charge density wave is looked for, though a contact's free top layer can relax into one. The sheet can shift one thin slab's work function by up to about 0.3 eV.", "definitions": "The electron barrier is the sheet's conduction edge less the Fermi level, and the hole barrier the Fermi level less its valence edge. The spacing is between the two facing planes of atoms. The work of separation parts the two without letting either relax.", "free_sheet": {"structure": "litharge type", "lattice_A": [3.755, 3.755], "ionisation_energy_eV": 6.131, "electron_affinity_eV": 2.143}, "values": {"electron_barrier_eV": 2.157, "hole_barrier_eV": 1.831, "work_function_of_slab_underside_eV": 4.813, "vacuum_level_change_on_adding_sheet_eV": -0.488, "rigid_work_of_separation_J_per_m2": 0.262, "spacing_between_outer_planes_A": 3.348}, "cells": [{"contact_thickness": "2 layers", "contact_strains": [0.0309, -0.0373], "area_A2": 169.19, "weight": 1, "values": {"electron_barrier_eV": 2.157, "hole_barrier_eV": 1.831, "work_function_of_slab_underside_eV": 4.813, "vacuum_level_change_on_adding_sheet_eV": -0.488, "rigid_work_of_separation_J_per_m2": 0.262, "spacing_between_outer_planes_A": 3.348}, "largest_force_eV_per_A": 0.024, "structure_from_learned_potential": {"cell_A": [[3.755, 11.265, 0.0], [-15.019, 0.0, 0.0], [0.0, 0.0, 28.356]], "symbols": ["Sn", "Sn", "O", "O", "Sn", "Sn", "O", "O", "Sn", "Sn", "O", "O", "Sn", "Sn", "O", "O", "Sn", "Sn", "O", "O", "Sn", "Sn", "O", "O", "Sn", "Sn", "O", "O", "Sn", "Sn", "O", "O", "Sn", "Sn", "O", "O", "Sn", "Sn", "O", "O", "Sn", "Sn", "O", "O", "Sn", "Sn", "O", "O", "Te", "Te", "Te", "Te", "Te", "Te", "Te", "Te", "Te", "Te", "Te", "Te", "Pd", "Pd", "Pd", "Pd", "Pd", "Pd", "Pd", "Pd", "Pd", "Pd", "Pd", "Pd", "Te", "Te", "Te", "Te", "Te", "Te", "Te", "Te", "Te", "Te", "Te", "Te", "Te", "Te", "Te", "Te", "Te", "Te", "Te", "Te", "Te", "Te", "Te", "Te", "Pd", "Pd", "Pd", "Pd", "Pd", "Pd", "Pd", "Pd", "Pd", "Pd", "Pd", "Pd", "Te", "Te", "Te", "Te", "Te", "Te", "Te", "Te", "Te", "Te", "Te", "Te"], "positions_A": [[-12.981, 7.275, 21.27], [-11.153, 9.127, 18.828], [-13.011, 9.136, 20.061], [-11.137, 7.267, 20.032], [-12.987, 11.027, 21.21], [-11.124, 12.916, 18.845], [-13.025, 12.885, 19.995], [-11.138, 11.018, 19.986], [-13.038, 14.748, 21.201], [-11.131, 16.674, 18.919], [-13.023, 16.65, 20.074], [-11.148, 14.777, 20.058], [-9.247, 7.288, 21.184], [-7.332, 9.178, 18.876], [-9.254, 9.149, 19.976], [-7.38, 7.265, 19.994], [-9.289, 10.999, 21.206], [-7.359, 12.934, 18.963], [-9.27, 12.904, 20.081], [-7.379, 11.032, 20.099], [-9.295, 14.769, 21.282], [-7.406, 16.625, 18.909], [-9.265, 16.653, 20.123], [-7.389, 14.792, 20.169], [-5.538, 7.229, 21.24], [-3.605, 9.169, 19.018], [-5.51, 9.148, 20.146], [-3.632, 7.256, 20.125], [-5.546, 11.011, 21.351], [-3.658, 12.867, 19.008], [-5.518, 12.91, 20.214], [-3.634, 11.023, 20.246], [-5.496, 14.825, 21.311], [-3.644, 16.626, 18.856], [-5.509, 16.654, 20.055], [-3.63, 14.785, 20.111], [-1.764, 7.215, 21.324], [0.087, 9.109, 18.967], [-1.752, 9.135, 20.227], [0.123, 7.255, 20.171], [-1.72, 11.035, 21.356], [0.081, 12.856, 18.881], [-1.755, 12.89, 20.136], [0.116, 11.006, 20.112], [-1.725, 14.805, 21.233], [0.141, 16.679, 18.862], [-1.754, 16.652, 20.007], [0.119, 14.772, 19.996], [0.083, -0.219, 15.128], [1.346, 3.528, 15.161], [-2.719, 2.611, 15.1], [-6.774, 1.643, 15.055], [-10.848, 0.676, 15.091], [2.575, 7.279, 15.162], [-1.49, 6.358, 15.134], [-5.54, 5.395, 15.1], [-9.595, 4.445, 15.137], [-0.238, 10.138, 15.098], [-4.314, 9.154, 15.069], [-8.387, 8.191, 15.118], [-0.437, 2.025, 13.751], [0.796, 5.772, 13.773], [-3.263, 4.85, 13.725], [-7.338, 3.899, 13.717], [-11.403, 2.949, 13.762], [2.054, 9.524, 13.761], [-2.015, 8.596, 13.729], [-6.103, 7.643, 13.721], [-10.173, 6.694, 13.76], [-4.5, 1.094, 13.695], [-8.584, 0.135, 13.692], [-8.907, 10.449, 13.744], [-2.206, 0.5, 12.372], [-0.976, 4.266, 12.384], [-5.049, 3.344, 12.346], [-9.136, 2.395, 12.362], [-13.184, 1.439, 12.391], [0.272, 8.009, 12.393], [-3.809, 7.088, 12.365], [-7.907, 6.139, 12.369], [-11.961, 5.185, 12.399], [-2.532, 10.836, 12.344], [-6.637, 9.888, 12.36], [-10.703, 8.935, 12.392], [0.0, 0.0, 9.76], [1.252, 3.755, 9.76], [-2.816, 2.816, 9.76], [-6.884, 1.877, 9.76], [-10.952, 0.939, 9.76], [2.503, 7.51, 9.76], [-1.564, 6.571, 9.76], [-5.632, 5.632, 9.76], [-9.7, 4.694, 9.76], [-0.313, 10.326, 9.76], [-4.381, 9.387, 9.76], [-8.448, 8.448, 9.76], [-0.522, 2.19, 8.393], [0.73, 5.945, 8.393], [-3.338, 5.006, 8.393], [-7.405, 4.068, 8.393], [-11.473, 3.129, 8.393], [1.982, 9.7, 8.393], [-2.086, 8.761, 8.393], [-6.154, 7.823, 8.393], [-10.222, 6.884, 8.393], [-4.589, 1.252, 8.393], [-8.657, 0.313, 8.393], [-8.97, 10.639, 8.393], [-2.295, 0.626, 7.0], [-1.043, 4.381, 7.0], [-5.111, 3.442, 7.0], [-9.179, 2.503, 7.0], [-13.246, 1.564, 7.0], [0.209, 8.136, 7.0], [-3.859, 7.197, 7.0], [-7.927, 6.258, 7.0], [-11.995, 5.319, 7.0], [-2.608, 10.952, 7.0], [-6.675, 10.013, 7.0], [-10.743, 9.074, 7.0]]}, "structure_after_dft": {"cell_A": [[3.755, 11.265, 0.0], [-15.019, 0.0, 0.0], [0.0, 0.0, 28.356]], "symbols": ["Sn", "Sn", "O", "O", "Sn", "Sn", "O", "O", "Sn", "Sn", "O", "O", "Sn", "Sn", "O", "O", "Sn", "Sn", "O", "O", "Sn", "Sn", "O", "O", "Sn", "Sn", "O", "O", "Sn", "Sn", "O", "O", "Sn", "Sn", "O", "O", "Sn", "Sn", "O", "O", "Sn", "Sn", "O", "O", "Sn", "Sn", "O", "O", "Te", "Te", "Te", "Te", "Te", "Te", "Te", "Te", "Te", "Te", "Te", "Te", "Pd", "Pd", "Pd", "Pd", "Pd", "Pd", "Pd", "Pd", "Pd", "Pd", "Pd", "Pd", "Te", "Te", "Te", "Te", "Te", "Te", "Te", "Te", "Te", "Te", "Te", "Te", "Te", "Te", "Te", "Te", "Te", "Te", "Te", "Te", "Te", "Te", "Te", "Te", "Pd", "Pd", "Pd", "Pd", "Pd", "Pd", "Pd", "Pd", "Pd", "Pd", "Pd", "Pd", "Te", "Te", "Te", "Te", "Te", "Te", "Te", "Te", "Te", "Te", "Te", "Te"], "positions_A": [[-12.969, 7.288, 21.015], [-11.17, 9.091, 18.5], [-13.008, 9.126, 19.764], [-11.121, 7.271, 19.776], [-12.957, 11.054, 20.85], [-11.116, 12.943, 18.471], [-13.026, 12.88, 19.586], [-11.132, 11.017, 19.58], [-13.059, 14.727, 20.82], [-11.105, 16.71, 18.633], [-13.033, 16.644, 19.731], [-11.148, 14.786, 19.717], [-9.197, 7.32, 20.845], [-7.309, 9.205, 18.517], [-9.237, 9.151, 19.59], [-7.361, 7.272, 19.584], [-9.307, 10.998, 20.83], [-7.329, 12.976, 18.702], [-9.267, 12.921, 19.735], [-7.38, 11.043, 19.76], [-9.323, 14.762, 20.984], [-7.404, 16.636, 18.656], [-9.262, 16.668, 19.869], [-7.381, 14.814, 19.925], [-5.545, 7.212, 20.856], [-3.571, 9.211, 18.755], [-5.503, 9.159, 19.808], [-3.636, 7.26, 19.755], [-5.586, 10.982, 21.084], [-3.704, 12.836, 18.767], [-5.533, 12.912, 20.008], [-3.644, 11.024, 20.041], [-5.478, 14.857, 21.053], [-3.662, 16.598, 18.511], [-5.487, 16.665, 19.765], [-3.637, 14.771, 19.801], [-1.807, 7.178, 21.034], [0.067, 9.083, 18.725], [-1.757, 9.14, 20.006], [0.108, 7.248, 19.949], [-1.702, 11.056, 21.101], [0.041, 12.813, 18.529], [-1.771, 12.875, 19.822], [0.12, 10.998, 19.818], [-1.705, 14.815, 20.874], [0.157, 16.675, 18.487], [-1.75, 16.637, 19.617], [0.111, 14.748, 19.597], [0.104, -0.186, 15.276], [1.382, 3.548, 15.297], [-2.655, 2.674, 15.262], [-6.696, 1.689, 15.216], [-10.81, 0.691, 15.232], [2.562, 7.282, 15.3], [-1.468, 6.403, 15.279], [-5.502, 5.42, 15.235], [-9.565, 4.429, 15.258], [-0.207, 10.207, 15.253], [-4.29, 9.177, 15.213], [-8.385, 8.174, 15.25], [-0.395, 2.048, 13.884], [0.813, 5.783, 13.904], [-3.222, 4.89, 13.859], [-7.294, 3.921, 13.848], [-11.372, 2.949, 13.886], [2.081, 9.54, 13.913], [-1.978, 8.637, 13.878], [-6.079, 7.66, 13.861], [-10.166, 6.685, 13.9], [-4.438, 1.148, 13.833], [-8.531, 0.165, 13.845], [-8.876, 10.451, 13.894], [-2.155, 0.512, 12.519], [-0.949, 4.272, 12.52], [-5.001, 3.376, 12.486], [-9.083, 2.403, 12.505], [-13.146, 1.426, 12.529], [0.3, 8.024, 12.544], [-3.773, 7.124, 12.515], [-7.881, 6.15, 12.51], [-11.945, 5.175, 12.535], [-2.467, 10.878, 12.509], [-6.581, 9.913, 12.529], [-10.672, 8.932, 12.55], [0.0, 0.0, 10.028], [1.252, 3.755, 10.028], [-2.816, 2.816, 10.028], [-6.884, 1.877, 10.028], [-10.952, 0.939, 10.028], [2.503, 7.51, 10.028], [-1.564, 6.571, 10.028], [-5.632, 5.632, 10.028], [-9.7, 4.694, 10.028], [-0.313, 10.326, 10.028], [-4.381, 9.387, 10.028], [-8.448, 8.448, 10.028], [-0.522, 2.19, 8.674], [0.73, 5.945, 8.674], [-3.338, 5.006, 8.674], [-7.405, 4.068, 8.674], [-11.473, 3.129, 8.674], [1.982, 9.7, 8.674], [-2.086, 8.761, 8.674], [-6.154, 7.823, 8.674], [-10.222, 6.884, 8.674], [-4.589, 1.252, 8.674], [-8.657, 0.313, 8.674], [-8.97, 10.639, 8.674], [-2.295, 0.626, 7.285], [-1.043, 4.381, 7.285], [-5.111, 3.442, 7.285], [-9.179, 2.503, 7.285], [-13.246, 1.564, 7.285], [0.209, 8.136, 7.285], [-3.859, 7.197, 7.285], [-7.927, 6.258, 7.285], [-11.995, 5.319, 7.285], [-2.608, 10.952, 7.285], [-6.675, 10.013, 7.285], [-10.743, 9.074, 7.285]]}}], "notes_on_the_results": {"notes": ["the contact's top layer has distorted, by up to 0.09 Å, as in a charge density wave that fits this cell or by the sheet's pull, while the slab's bottom was held flat, so the barriers and the step in the vacuum level include any change that this makes in the contact"]}, "run_times": ["starting structure from the learned potential PET-MAD (120 atoms): 72 s on 16 vCPUs (AMD EPYC).", "r²SCAN+rVV10 relaxation in our DFT code (120 atoms): 1,307 s on 60 vCPUs (Intel Xeon).", "r²SCAN+rVV10 single point in our DFT code (120 atoms): 285 s on 60 vCPUs (Intel Xeon).", "r²SCAN+rVV10 single points on the whole and its two parts in our DFT code (120 atoms): 169 s on 60 vCPUs (AMD EPYC)."]}